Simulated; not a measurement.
{"formula": "Ca4PtO6", "space_group": "R-3c", "property": "quasiparticle band gap", "method": {"name": "G₀W₀ from r²SCAN, without phonons or spin–orbit coupling, but for the values that name the coupling", "program": "dft", "known_error": "In our tests on nine compounds of Fe, Co, Ni, Ru or Pt without moments, whose gaps are under 3 eV, G₀W₀ from r²SCAN missed the measured gap by 0.25 eV on average, and was usually too wide."}, "notes": ["For the gap with spin–orbit coupling, each band edge is moved as the coupling moves it in r²SCAN.", "Excitons absorb light below this gap: by some tens of meV in a covalent semiconductor, by up to several tenths of an eV in an oxide, and by 1 to 4 eV where molecular ions or separate groups, such as NO₂⁻ or VO₄³⁻, hold them.", "The DFT code gives the quasiparticle levels, and our own scripts extrapolate them in plane waves and k-points and interpolate them onto a denser mesh of k-points.", "Coordinates of k are in the reciprocal axes of the conventional cell."], "structure": {"cell": {"a": 9.317, "c": 11.209}, "sites": [["Ca", "6a", 0, 0, 0.25], ["Ca", "18e", 0.3635, 0, 0.25], ["Pt", "6b", 0, 0, 0], ["O", "36f", 0.0334, 0.1923, 0.3951]], "relaxed_in": "r²SCAN", "starting_structure": "a measured one from the Crystallography Open Database"}, "values": {"band_gap_eV": 4.71, "gap_type": "indirect, but nearly direct", "valence_top_at": "zone-boundary point k = (0.5, 0.5, 0)", "conduction_bottom_at": "Γ", "least_direct_gap_eV": 4.73, "least_direct_gap_at": "Γ", "numerical_error_eV": 0.06, "quasiparticle_weight_at_valence_top": 0.77, "quasiparticle_weight_at_conduction_bottom": 0.79, "gap_between_the_same_states_in_r²SCAN_eV": 2.86, "gap_between_the_same_states_with_bare_exchange_eV": 12.7, "band_gap_with_spin_orbit_eV": 4.66, "least_direct_gap_with_spin_orbit_eV": 4.67}, "ground_state": {"method": "r²SCAN", "program": "dft", "energy_above_hull_meV_per_atom": 5, "band_gap_eV": 2.86, "band_gap_with_spin_orbit_eV": 2.8, "magnetic_order": "none"}, "notes_on_the_results": {"notes": ["Other k-points, in another valley or along a flat band, lie so near an edge in energy that whether the gap is direct is too close to tell. Taken at face value, the valence band is 0.02 eV lower at Γ than at the zone-boundary point k = (0.5, 0.5, 0), and the conduction band is 0.04 eV higher at a point near k = (0.29, 0, 0.5) than at Γ.", "On 16 k-points, with the screening and the empty bands cut off at 100 eV, G₀W₀'s gap is an unconverged 4.64 eV. Extrapolating the mesh, from 8 and 16 points, changes that by −0.01 eV. Extrapolating the basis, by runs with harder PAW files and cutoffs of up to 260 eV on a coarser mesh, and by a remainder that is fitted to higher cutoffs in small cells, changes it by +0.09 eV. The numerical error is about ±0.06 eV, mostly from the basis."]}, "run_times": {"this_property": ["G₀W₀@r²SCAN quasiparticle energies with their ground state, 5 runs (22 atoms): from 14 s (4 k-points, 732 bands, 100 eV screening cutoff) to 46 s (4 k-points, 1,446 bands, 165 eV screening cutoff) on 4 vCPUs (AMD EPYC), summing to 2.6 min.", "G₀W₀@r²SCAN quasiparticle energies with their ground state (22 atoms, 4 k-points, 2,768 bands, 260 eV screening cutoff): 43 s on 16 vCPUs (AMD EPYC).", "r²SCAN single point with band energies, 2 runs (22 atoms, 32 k-points, bands at 1 k-point): 8 to 9 s each on 4 vCPUs (AMD EPYC).", "r²SCAN+SOC single point with band energies (22 atoms, 32 k-points, with a search for the band edges over many further k-points): 16 s on 16 vCPUs (AMD EPYC).", "Together these used 27 vCPU-minutes."]}}